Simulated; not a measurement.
{"formula": "Sr2Ir(OH)8", "space_group": "P2_1/c", "property": "infrared spectrum", "method": {"name": "r²SCAN, from the harmonic vibrations at Γ and the Born charges, with those charges from Berry phases, and with the electronic permittivity in HSE06", "program": "dft", "known_error": "In our tests of r²SCAN on 200 measured infrared and Raman lines of 41 crystals, half of the frequencies were within 1.6% and nine in ten within 7%, soft ones worst, but no intensity was compared with a measurement; none of those tests was on a magnet."}, "notes": ["In our tests HSE06's electronic permittivity was 5% below the measured one in MnO, and 7 to 25% below PBEsol+U's in four oxides.", "By symmetry, the optical modes are 27Ag + 27Bg, seen in Raman spectra alone; and 29Au + 28Bu, seen in infrared spectra alone.", "Only a few kinds of bond are examined in naming a mode's motion, so it may also stretch others.", "The lines are at their harmonic, transverse frequencies. Stability away from Γ wasn't calculated. Intensities are areas, averaged over directions and for a mole of the formula as it's written. A relative one has the largest as 100, and is null where symmetry forbids the line. Brackets give the direction of the field that is absorbed. Only the main shares of the kinetic energy are given.", "Harmonic stretches of bonds to H lie several per cent above the real ones.", "The values leave out spin–orbit coupling.", "The remaining notes are on the crystal's structure and ground state.", "The magnetic orders were compared without spin–orbit coupling, which is strong on Ir, and can change which is lowest.", "r²SCAN can choose the wrong magnetic order, or give one to a crystal that really has none."], "caution": "Some of these results are doubtful; see the notes after them.", "structure": {"cell": {"a": 5.966, "b": 11.012, "c": 5.955, "beta": 112.73}, "sites": [["Sr", "4e", 0.2768, 0.1263, 0.6065], ["Ir", "2a", 0, 0, 0], ["O", "4e", 0.0224, 0.1695, 0.8758], ["O", "4e", 0.1144, 0.5629, 0.2495], ["O", "4e", 0.3485, 0.0272, 0.2324], ["O", "4e", 0.4388, 0.7299, 0.4715], ["H", "4e", 0.1393, 0.695, 0.734], ["H", "4e", 0.2395, 0.6259, 0.3346], ["H", "4e", 0.3611, 0.7406, 0.0761], ["H", "4e", 0.411, 0.0912, 0.1607]], "relaxed_in": "r²SCAN", "starting_structure": "a measured one from the Crystallography Open Database"}, "values": {"infrared_active_lines": 57, "strongest_line_cm-1": 2945, "its_intensity_km_per_mol": 2919, "total_intensity_km_per_mol": 14178, "highest_polar_longitudinal_frequency_cm-1": 3761, "lines": [{"frequency_cm-1": 62, "symmetry": "Au (∥ b)", "relative_intensity": 0, "raman_active": false, "kinetic_energy": "Ir 55%, O 23%, Sr 21%"}, {"frequency_cm-1": 68, "symmetry": "Au (∥ b)", "relative_intensity": 0, "raman_active": false, "kinetic_energy": "Ir 46%, Sr 35%, O 18%"}, {"frequency_cm-1": 85, "symmetry": "Ag", "relative_intensity": null, "raman_active": true, "kinetic_energy": "Sr 75%, O 23%"}, {"frequency_cm-1": 97, "symmetry": "Ag", "relative_intensity": null, "raman_active": true, "kinetic_energy": "Sr 76%, O 22%"}, {"frequency_cm-1": 97, "symmetry": "Bg", "relative_intensity": null, "raman_active": true, "kinetic_energy": "Sr 86%"}, {"frequency_cm-1": 99, "symmetry": "Bu (⊥ b)", "relative_intensity": 0, "raman_active": false, "kinetic_energy": "Ir 62%, O 20%, Sr 17%"}, {"frequency_cm-1": 110, "symmetry": "Au (∥ b)", "relative_intensity": 1, "raman_active": false, "kinetic_energy": "Sr 58%, Ir 34%"}, {"frequency_cm-1": 116, "symmetry": "Bu (⊥ b)", "relative_intensity": 2, "raman_active": false, "kinetic_energy": "O 36%, Sr 32%, Ir 30%"}, {"frequency_cm-1": 116, "symmetry": "Bg", "relative_intensity": null, "raman_active": true, "kinetic_energy": "Sr 90%"}, {"frequency_cm-1": 120, "symmetry": "Ag", "relative_intensity": null, "raman_active": true, "kinetic_energy": "Sr 72%, O 26%"}, {"frequency_cm-1": 123, "symmetry": "Bu (⊥ b)", "relative_intensity": 0, "raman_active": false, "kinetic_energy": "Sr 71%, Ir 18%"}, {"frequency_cm-1": 124, "symmetry": "Au (∥ b)", "relative_intensity": 0, "raman_active": false, "kinetic_energy": "Sr 58%, Ir 29%"}, {"frequency_cm-1": 137, "symmetry": "Bu (⊥ b)", "relative_intensity": 4, "raman_active": false, "kinetic_energy": "Sr 55%, Ir 32%"}, {"frequency_cm-1": 138, "symmetry": "Bg", "relative_intensity": null, "raman_active": true, "kinetic_energy": "Sr 91%"}, {"frequency_cm-1": 148, "symmetry": "Ag", "relative_intensity": null, "raman_active": true, "kinetic_energy": "O 79%, Sr 16%", "motion": "shifts OH groups"}, {"frequency_cm-1": 149, "symmetry": "Au (∥ b)", "relative_intensity": 0, "raman_active": false, "kinetic_energy": "Sr 71%, Ir 21%"}, {"frequency_cm-1": 174, "symmetry": "Ag", "relative_intensity": null, "raman_active": true, "kinetic_energy": "O 74%, Sr 24%", "motion": "shifts OH groups"}, {"frequency_cm-1": 175, "symmetry": "Bg", "relative_intensity": null, "raman_active": true, "kinetic_energy": "O 90%", "motion": "shifts OH groups"}, {"frequency_cm-1": 176, "symmetry": "Bu (⊥ b)", "relative_intensity": 5, "raman_active": false, "kinetic_energy": "O 59%, Sr 24%", "motion": "shifts OH groups"}, {"frequency_cm-1": 182, "symmetry": "Au (∥ b)", "relative_intensity": 4, "raman_active": false, "kinetic_energy": "O 86%", "motion": "shifts OH groups"}, {"frequency_cm-1": 184, "symmetry": "Bu (⊥ b)", "relative_intensity": 8, "raman_active": false, "kinetic_energy": "O 85%", "motion": "shifts OH groups"}, {"frequency_cm-1": 185, "symmetry": "Bg", "relative_intensity": null, "raman_active": true, "kinetic_energy": "O 92%", "motion": "shifts OH groups"}, {"frequency_cm-1": 189, "symmetry": "Ag", "relative_intensity": null, "raman_active": true, "kinetic_energy": "O 83%", "motion": "shifts OH groups"}, {"frequency_cm-1": 194, "symmetry": "Bg", "relative_intensity": null, "raman_active": true, "kinetic_energy": "O 86%", "motion": "shifts OH groups"}, {"frequency_cm-1": 211, "symmetry": "Ag", "relative_intensity": null, "raman_active": true, "kinetic_energy": "O 96%", "motion": "shifts OH groups"}, {"frequency_cm-1": 229, "symmetry": "Bg", "relative_intensity": null, "raman_active": true, "kinetic_energy": "O 92%", "motion": "shifts OH groups"}, {"frequency_cm-1": 229, "symmetry": "Au (∥ b)", "relative_intensity": 0, "raman_active": false, "kinetic_energy": "O 88%", "motion": "shifts OH groups"}, {"frequency_cm-1": 232, "symmetry": "Ag", "relative_intensity": null, "raman_active": true, "kinetic_energy": "O 95%", "motion": "shifts OH groups"}, {"frequency_cm-1": 236, "symmetry": "Bg", "relative_intensity": null, "raman_active": true, "kinetic_energy": "O 93%", "motion": "shifts OH groups"}, {"frequency_cm-1": 267, "symmetry": "Bu (⊥ b)", "relative_intensity": 0, "raman_active": false, "kinetic_energy": "O 90%", "motion": "shifts OH groups"}, {"frequency_cm-1": 267, "symmetry": "Ag", "relative_intensity": null, "raman_active": true, "kinetic_energy": "O 87%", "motion": "shifts OH groups"}, {"frequency_cm-1": 269, "symmetry": "Au (∥ b)", "relative_intensity": 0, "raman_active": false, "kinetic_energy": "O 91%", "motion": "shifts OH groups"}, {"frequency_cm-1": 272, "symmetry": "Bg", "relative_intensity": null, "raman_active": true, "kinetic_energy": "O 91%", "motion": "shifts OH groups"}, {"frequency_cm-1": 288, "symmetry": "Bu (⊥ b)", "relative_intensity": 6, "raman_active": false, "kinetic_energy": "O 84%", "motion": "shifts OH groups"}, {"frequency_cm-1": 288, "symmetry": "Ag", "relative_intensity": null, "raman_active": true, "kinetic_energy": "O 80%", "motion": "shifts OH groups"}, {"frequency_cm-1": 292, "symmetry": "Au (∥ b)", "relative_intensity": 1, "raman_active": false, "kinetic_energy": "O 83%", "motion": "shifts OH groups"}, {"frequency_cm-1": 294, "symmetry": "Bu (⊥ b)", "relative_intensity": 5, "raman_active": false, "kinetic_energy": "O 88%", "motion": "shifts OH groups"}, {"frequency_cm-1": 299, "symmetry": "Au (∥ b)", "relative_intensity": 0, "raman_active": false, "kinetic_energy": "O 89%", "motion": "shifts OH groups"}, {"frequency_cm-1": 302, "symmetry": "Bu (⊥ b)", "relative_intensity": 3, "raman_active": false, "kinetic_energy": "O 85%", "motion": "shifts OH groups"}, {"frequency_cm-1": 305, "symmetry": "Au (∥ b)", "relative_intensity": 3, "raman_active": false, "kinetic_energy": "O 90%", "motion": "shifts OH groups"}, {"frequency_cm-1": 306, "symmetry": "Ag", "relative_intensity": null, "raman_active": true, "kinetic_energy": "O 96%", "motion": "shifts OH groups"}, {"frequency_cm-1": 310, "symmetry": "Bg", "relative_intensity": null, "raman_active": true, "kinetic_energy": "O 95%", "motion": "shifts OH groups"}, {"frequency_cm-1": 322, "symmetry": "Bu (⊥ b)", "relative_intensity": 3, "raman_active": false, "kinetic_energy": "O 90%", "motion": "shifts OH groups"}, {"frequency_cm-1": 338, "symmetry": "Au (∥ b)", "relative_intensity": 7, "raman_active": false, "kinetic_energy": "O 85%", "motion": "shifts OH groups"}, {"frequency_cm-1": 344, "symmetry": "Bg", "relative_intensity": null, "raman_active": true, "kinetic_energy": "O 87%", "motion": "shifts OH groups"}, {"frequency_cm-1": 345, "symmetry": "Au (∥ b)", "relative_intensity": 0, "raman_active": false, "kinetic_energy": "O 92%", "motion": "shifts OH groups"}, {"frequency_cm-1": 345, "symmetry": "Bu (⊥ b)", "relative_intensity": 3, "raman_active": false, "kinetic_energy": "O 87%", "motion": "shifts OH groups"}, {"frequency_cm-1": 382, "symmetry": "Ag", "relative_intensity": null, "raman_active": true, "kinetic_energy": "O 89%", "motion": "shifts OH groups"}, {"frequency_cm-1": 388, "symmetry": "Bg", "relative_intensity": null, "raman_active": true, "kinetic_energy": "O 92%", "motion": "shifts OH groups"}, {"frequency_cm-1": 389, "symmetry": "Au (∥ b)", "relative_intensity": 4, "raman_active": false, "kinetic_energy": "O 82%", "motion": "shifts OH groups"}, {"frequency_cm-1": 389, "symmetry": "Bu (⊥ b)", "relative_intensity": 6, "raman_active": false, "kinetic_energy": "O 87%", "motion": "shifts OH groups"}, {"frequency_cm-1": 433, "symmetry": "Bg", "relative_intensity": null, "raman_active": true, "kinetic_energy": "O 83%, H 16%", "motion": "shifts OH groups"}, {"frequency_cm-1": 442, "symmetry": "Ag", "relative_intensity": null, "raman_active": true, "kinetic_energy": "O 94%", "motion": "shifts OH groups"}, {"frequency_cm-1": 478, "symmetry": "Au (∥ b)", "relative_intensity": 19, "raman_active": false, "kinetic_energy": "O 47%, H 44%"}, {"frequency_cm-1": 500, "symmetry": "Au (∥ b)", "relative_intensity": 2, "raman_active": false, "kinetic_energy": "O 80%, Ir 15%", "motion": "shifts OH groups"}, {"frequency_cm-1": 504, "symmetry": "Bu (⊥ b)", "relative_intensity": 13, "raman_active": false, "kinetic_energy": "O 73%", "motion": "shifts OH groups"}, {"frequency_cm-1": 511, "symmetry": "Bu (⊥ b)", "relative_intensity": 8, "raman_active": false, "kinetic_energy": "O 74%", "motion": "shifts OH groups"}, {"frequency_cm-1": 515, "symmetry": "Ag", "relative_intensity": null, "raman_active": true, "kinetic_energy": "O 58%, H 42%", "motion": "shifts OH groups"}, {"frequency_cm-1": 524, "symmetry": "Bg", "relative_intensity": null, "raman_active": true, "kinetic_energy": "O 59%, H 40%", "motion": "shifts OH groups"}, {"frequency_cm-1": 531, "symmetry": "Ag", "relative_intensity": null, "raman_active": true, "kinetic_energy": "H 51%, O 49%"}, {"frequency_cm-1": 531, "symmetry": "Au (∥ b)", "relative_intensity": 0, "raman_active": false, "kinetic_energy": "O 53%, H 40%", "motion": "stretches Ir–O"}, {"frequency_cm-1": 534, "symmetry": "Bg", "relative_intensity": null, "raman_active": true, "kinetic_energy": "O 51%, H 48%"}, {"frequency_cm-1": 542, "symmetry": "Au (∥ b)", "relative_intensity": 0, "raman_active": false, "kinetic_energy": "O 74%", "motion": "shifts OH groups"}, {"frequency_cm-1": 542, "symmetry": "Bu (⊥ b)", "relative_intensity": 5, "raman_active": false, "kinetic_energy": "H 68%, O 30%", "motion": "turns OH groups"}, {"frequency_cm-1": 560, "symmetry": "Bu (⊥ b)", "relative_intensity": 2, "raman_active": false, "kinetic_energy": "O 80%", "motion": "shifts OH groups"}, {"frequency_cm-1": 582, "symmetry": "Bg", "relative_intensity": null, "raman_active": true, "kinetic_energy": "O 76%, H 24%", "motion": "shifts OH groups"}, {"frequency_cm-1": 592, "symmetry": "Ag", "relative_intensity": null, "raman_active": true, "kinetic_energy": "O 94%", "motion": "shifts OH groups"}, {"frequency_cm-1": 603, "symmetry": "Au (∥ b)", "relative_intensity": 3, "raman_active": false, "kinetic_energy": "H 85%", "motion": "turns OH groups"}, {"frequency_cm-1": 608, "symmetry": "Bg", "relative_intensity": null, "raman_active": true, "kinetic_energy": "H 66%, O 34%", "motion": "turns OH groups"}, {"frequency_cm-1": 621, "symmetry": "Bu (⊥ b)", "relative_intensity": 20, "raman_active": false, "kinetic_energy": "H 96%", "motion": "turns OH groups"}, {"frequency_cm-1": 631, "symmetry": "Ag", "relative_intensity": null, "raman_active": true, "kinetic_energy": "H 94%", "motion": "turns OH groups"}, {"frequency_cm-1": 692, "symmetry": "Au (∥ b)", "relative_intensity": 0, "raman_active": false, "kinetic_energy": "H 95%", "motion": "turns OH groups"}, {"frequency_cm-1": 699, "symmetry": "Bg", "relative_intensity": null, "raman_active": true, "kinetic_energy": "H 95%", "motion": "turns OH groups"}, {"frequency_cm-1": 734, "symmetry": "Ag", "relative_intensity": null, "raman_active": true, "kinetic_energy": "H 94%", "motion": "turns OH groups"}, {"frequency_cm-1": 739, "symmetry": "Bu (⊥ b)", "relative_intensity": 9, "raman_active": false, "kinetic_energy": "H 95%", "motion": "turns OH groups"}, {"frequency_cm-1": 855, "symmetry": "Ag", "relative_intensity": null, "raman_active": true, "kinetic_energy": "H 98%", "motion": "turns OH groups"}, {"frequency_cm-1": 867, "symmetry": "Bu (⊥ b)", "relative_intensity": 2, "raman_active": false, "kinetic_energy": "H 98%", "motion": "turns OH groups"}, {"frequency_cm-1": 870, "symmetry": "Bg", "relative_intensity": null, "raman_active": true, "kinetic_energy": "H 97%", "motion": "turns OH groups"}, {"frequency_cm-1": 881, "symmetry": "Au (∥ b)", "relative_intensity": 1, "raman_active": false, "kinetic_energy": "H 97%", "motion": "turns OH groups"}, {"frequency_cm-1": 935, "symmetry": "Ag", "relative_intensity": null, "raman_active": true, "kinetic_energy": "H 97%", "motion": "turns OH groups"}, {"frequency_cm-1": 956, "symmetry": "Bg", "relative_intensity": null, "raman_active": true, "kinetic_energy": "H 92%", "motion": "turns OH groups"}, {"frequency_cm-1": 989, "symmetry": "Bu (⊥ b)", "relative_intensity": 9, "raman_active": false, "kinetic_energy": "H 94%", "motion": "turns OH groups"}, {"frequency_cm-1": 990, "symmetry": "Au (∥ b)", "relative_intensity": 13, "raman_active": false, "kinetic_energy": "H 95%", "motion": "turns OH groups"}, {"frequency_cm-1": 1046, "symmetry": "Ag", "relative_intensity": null, "raman_active": true, "kinetic_energy": "H 96%", "motion": "turns OH groups"}, {"frequency_cm-1": 1053, "symmetry": "Bg", "relative_intensity": null, "raman_active": true, "kinetic_energy": "H 95%", "motion": "turns OH groups"}, {"frequency_cm-1": 1089, "symmetry": "Bu (⊥ b)", "relative_intensity": 7, "raman_active": false, "kinetic_energy": "H 93%", "motion": "turns OH groups"}, {"frequency_cm-1": 1095, "symmetry": "Au (∥ b)", "relative_intensity": 2, "raman_active": false, "kinetic_energy": "H 92%", "motion": "turns OH groups"}, {"frequency_cm-1": 1099, "symmetry": "Ag", "relative_intensity": null, "raman_active": true, "kinetic_energy": "H 94%", "motion": "turns OH groups"}, {"frequency_cm-1": 1104, "symmetry": "Bg", "relative_intensity": null, "raman_active": true, "kinetic_energy": "H 97%", "motion": "turns OH groups"}, {"frequency_cm-1": 1142, "symmetry": "Au (∥ b)", "relative_intensity": 0, "raman_active": false, "kinetic_energy": "H 94%", "motion": "turns OH groups"}, {"frequency_cm-1": 1149, "symmetry": "Bu (⊥ b)", "relative_intensity": 0, "raman_active": false, "kinetic_energy": "H 94%", "motion": "turns OH groups"}, {"frequency_cm-1": 1297, "symmetry": "Bg", "relative_intensity": null, "raman_active": true, "kinetic_energy": "H 97%", "motion": "turns OH groups"}, {"frequency_cm-1": 1303, "symmetry": "Ag", "relative_intensity": null, "raman_active": true, "kinetic_energy": "H 97%", "motion": "turns OH groups"}, {"frequency_cm-1": 1320, "symmetry": "Au (∥ b)", "relative_intensity": 0, "raman_active": false, "kinetic_energy": "H 95%", "motion": "turns OH groups"}, {"frequency_cm-1": 1326, "symmetry": "Bu (⊥ b)", "relative_intensity": 5, "raman_active": false, "kinetic_energy": "H 95%", "motion": "turns OH groups"}, {"frequency_cm-1": 2945, "symmetry": "Au (∥ b)", "relative_intensity": 100, "raman_active": false, "kinetic_energy": "H 93%", "motion": "stretches O–H"}, {"frequency_cm-1": 2975, "symmetry": "Bu (⊥ b)", "relative_intensity": 87, "raman_active": false, "kinetic_energy": "H 93%", "motion": "stretches O–H"}, {"frequency_cm-1": 2978, "symmetry": "Ag", "relative_intensity": null, "raman_active": true, "kinetic_energy": "H 93%", "motion": "stretches O–H"}, {"frequency_cm-1": 2990, "symmetry": "Bg", "relative_intensity": null, "raman_active": true, "kinetic_energy": "H 93%", "motion": "stretches O–H"}, {"frequency_cm-1": 3523, "symmetry": "Au (∥ b)", "relative_intensity": 19, "raman_active": false, "kinetic_energy": "H 94%", "motion": "stretches O–H"}, {"frequency_cm-1": 3530, "symmetry": "Bu (⊥ b)", "relative_intensity": 55, "raman_active": false, "kinetic_energy": "H 94%", "motion": "stretches O–H"}, {"frequency_cm-1": 3530, "symmetry": "Ag", "relative_intensity": null, "raman_active": true, "kinetic_energy": "H 94%", "motion": "stretches O–H"}, {"frequency_cm-1": 3530, "symmetry": "Bg", "relative_intensity": null, "raman_active": true, "kinetic_energy": "H 94%", "motion": "stretches O–H"}, {"frequency_cm-1": 3637, "symmetry": "Au (∥ b)", "relative_intensity": 13, "raman_active": false, "kinetic_energy": "H 94%", "motion": "stretches O–H"}, {"frequency_cm-1": 3639, "symmetry": "Bg", "relative_intensity": null, "raman_active": true, "kinetic_energy": "H 94%", "motion": "stretches O–H"}, {"frequency_cm-1": 3640, "symmetry": "Ag", "relative_intensity": null, "raman_active": true, "kinetic_energy": "H 94%", "motion": "stretches O–H"}, {"frequency_cm-1": 3642, "symmetry": "Bu (⊥ b)", "relative_intensity": 12, "raman_active": false, "kinetic_energy": "H 94%", "motion": "stretches O–H"}, {"frequency_cm-1": 3742, "symmetry": "Ag", "relative_intensity": null, "raman_active": true, "kinetic_energy": "H 94%", "motion": "stretches O–H"}, {"frequency_cm-1": 3742, "symmetry": "Bu (⊥ b)", "relative_intensity": 10, "raman_active": false, "kinetic_energy": "H 94%", "motion": "stretches O–H"}, {"frequency_cm-1": 3761, "symmetry": "Bg", "relative_intensity": null, "raman_active": true, "kinetic_energy": "H 94%", "motion": "stretches O–H"}, {"frequency_cm-1": 3761, "symmetry": "Au (∥ b)", "relative_intensity": 0, "raman_active": false, "kinetic_energy": "H 94%", "motion": "stretches O–H"}]}, "ground_state": {"method": "r²SCAN", "program": "dft", "energy_above_hull_meV_per_atom": 0, "magnetic_order": "ferromagnetic", "kind_of_order_is_decided_in_this_method": false}, "notes_on_the_results": {"notes": ["The second strongest line, at 2975 cm⁻¹, is 87% as strong as the strongest, so a small error could make them change places.", "The Born charges, as means over directions and each element's atoms, are 2.50 for Sr, 3.19 for Ir, −1.51 for O and 0.49 for H. A line's dipole needn't follow from the mean Born charges, since their principal values run from 2.57 to 3.76 for Ir, from −2.47 to −0.72 for O and from 0.11 to 1.65 for H.", "The remaining notes are on the crystal's structure and ground state.", "The magnetic order is undecided, since the lowest states are too close to rank with confidence.", "The gap depends on the order: in r²SCAN and on the same k-points, another state, with opposed spins and no net moment, has a gap that is 0.06 eV wider.", "Without a U, the gap in r²SCAN of a compound with moments on an open d shell can be several times too narrow."]}, "run_times": {"this_property": ["r²SCAN finite-difference Γ-point phonons with their ground state (38 atoms, 126 k-points, spin-polarised): 60 min on 16 vCPUs (Intel Xeon).", "r²SCAN single point with Berry-phase polarisation, 58 runs (38 atoms, 196 k-points, spin-polarised): 33 s to 4.3 min each on 16 vCPUs, summing to 2.1 h.", "HSE06 single point (38 atoms, 24 k-points, spin-polarised): 86 s on 16 vCPUs (Intel Xeon).", "HSE06 DFPT permittivity and Born charges with their ground state (38 atoms, 24 k-points, further k-points of its own for the field's response, spin-polarised): 11 min on 32 vCPUs (Intel Xeon).", "Together these used 56 vCPU-hours."]}}